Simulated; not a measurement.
{"formula": "Mg2Au4ZnGe", "space_group": "R-3m", "property": "electric field gradients and quadrupole couplings", "method": {"name": "r²SCAN", "program": "dft", "known_error": "These runs use's own PAW data, which differ from the ground state's."}, "notes": ["The gradients are for atoms at rest. Vzz is the tensor's principal value of largest size. A coupling is the size of eQVzz/h, for the isotope's tabulated quadrupole moment Q (Stone, IAEA, INDC(NDS)-0833, 2021). A site's number counts its element's sites in the structure's order.", "Spin–orbit coupling is left out, which can move the gradients at and beside Au. In our tests it moved some heavy elements' by next to nothing, and Bi's in Bi₂Se₃ by over half."], "caution": "Some of these results are doubtful; see the notes after them.", "structure": {"cell": {"a": 4.577, "c": 22.649}, "sites": [["Mg", "6c", 0, 0, 0.249], ["Au", "6c", 0, 0, 0.1207], ["Au", "6c", 0, 0, 0.37], ["Zn", "3a", 0, 0, 0], ["Ge", "3b", 0, 0, 0.5]], "relaxed_in": "r²SCAN", "starting_structure": "a calculated one from the Alexandria database"}, "values": {"sites": {"Mg": {"Vzz_1e21_V_per_m2": 0.09, "asymmetry": 0.0, "isotope": "25Mg", "quadrupole_coupling_size_MHz": 0.456, "highest_NQR_line_MHz": 0.137}, "Au1": {"Vzz_1e21_V_per_m2": -1.97, "asymmetry": 0.0, "Vzz_axis": "along c (along its bonds to Mg and Zn)", "isotope": "197Au", "quadrupole_coupling_size_MHz": 26.0, "highest_NQR_line_MHz": 13.0}, "Au2": {"Vzz_1e21_V_per_m2": 4.17, "asymmetry": 0.0, "Vzz_axis": "along c (along its bonds to Ge and Mg)", "isotope": "197Au", "quadrupole_coupling_size_MHz": 55.1, "highest_NQR_line_MHz": 27.6}, "Zn": {"Vzz_1e21_V_per_m2": -0.12, "asymmetry": 0.0, "isotope": "67Zn", "quadrupole_coupling_size_MHz": 0.353, "highest_NQR_line_MHz": 0.106}, "Ge": {"Vzz_1e21_V_per_m2": 0.98, "asymmetry": 0.0, "isotope": "73Ge", "quadrupole_coupling_size_MHz": 4.66, "highest_NQR_line_MHz": 0.776}}}, "ground_state": {"method": "r²SCAN", "program": "dft", "energy_above_hull_meV_per_atom": 85, "magnetic_order": "none"}, "notes_on_the_results": {"notes": ["At Au1, a coarser mesh of k-points changes the gradient by 21%.", "By Löwdin's projections in the DFT code, Au1's d orbitals hold 9.76 electrons, and dxy + dx²−y² − (dxz + dyz)/2 − dz² is −0.02, with z along the axis of Vzz; Au2's d orbitals hold 9.80 electrons, and dxy + dx²−y² − (dxz + dyz)/2 − dz² is +0.02, with z along the axis of Vzz. These counts move charge from anions to cations, so they compare only between sites with like neighbours, and to about 0.03 electron. A positive imbalance makes Vzz more positive, but uneven p orbitals, which aren't counted, often outweigh it.", "The gradient at Au1 and Au2 is less sure than the known error says. Those of linear gold(I) were 11 to 38% too small, and those of square-planar gold(III) up to 1.9 mm/s off, most of all where the measured one is near zero.", "At Mg, Zn and Ge, a coarser mesh of k-points may change the gradient by up to a quarter, or by 0.04 × 10²¹ V/m² where it is small."]}, "run_times": {"this_property": ["r²SCAN single point with electric field gradients (8 atoms, 2,916 k-points): 2.3 min on 4 vCPUs (Intel Xeon).", "r²SCAN single point with electric field gradients on a coarser k-mesh as a check (8 atoms, 1,372 k-points): 27 s on 4 vCPUs (Intel Xeon).", "r²SCAN single point (8 atoms, 864 k-points): 26 s on 4 vCPUs (AMD EPYC).", "Together these used 13 vCPU-minutes."]}}